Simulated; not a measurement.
{"formula": "Sr2Ge3O8", "space_group": "C2/m", "property": "infrared spectrum", "method": {"name": "r²SCAN, from the harmonic vibrations at Γ and the Born charges", "program": "dft", "known_error": "In our tests of r²SCAN on 200 measured infrared and Raman lines of 41 crystals, half of the frequencies were within 1.6% and nine in ten within 7%, soft ones worst, but no intensity was compared with a measurement."}, "notes": ["By symmetry, the optical modes are 10Ag + 8Bg, seen in Raman spectra alone; and 7Au + 11Bu, seen in infrared spectra alone.", "Only a few kinds of bond are examined in naming a mode's motion, so it may also stretch others.", "The lines are at their harmonic, transverse frequencies. Stability away from Γ wasn't calculated. Intensities are areas, averaged over directions and for a mole of the formula as it's written. A relative one has the largest as 100, and is null where symmetry forbids the line. Brackets give the direction of the field that is absorbed. Only the main shares of the kinetic energy are given.", "The remaining notes are on the crystal's structure and ground state.", "The gap in r²SCAN is typically 20 to 30% too narrow, by our tests."], "values": {"infrared_active_lines": 18, "strongest_line_cm-1": 362, "its_intensity_km_per_mol": 2132, "total_intensity_km_per_mol": 8330, "highest_polar_longitudinal_frequency_cm-1": 737, "lines": [{"frequency_cm-1": 58, "symmetry": "Bg", "relative_intensity": null, "raman_active": true, "kinetic_energy": "Ge 56%, O 42%", "motion": "stretches Ge–O"}, {"frequency_cm-1": 126, "symmetry": "Au (∥ b)", "relative_intensity": 1, "raman_active": false, "kinetic_energy": "Ge 52%, Sr 41%"}, {"frequency_cm-1": 138, "symmetry": "Bg", "relative_intensity": null, "raman_active": true, "kinetic_energy": "Sr 60%, Ge 28%"}, {"frequency_cm-1": 148, "symmetry": "Bu (⊥ b)", "relative_intensity": 6, "raman_active": false, "kinetic_energy": "Sr 55%, Ge 28%, O 17%"}, {"frequency_cm-1": 151, "symmetry": "Ag", "relative_intensity": null, "raman_active": true, "kinetic_energy": "Sr 97%"}, {"frequency_cm-1": 158, "symmetry": "Ag", "relative_intensity": null, "raman_active": true, "kinetic_energy": "Sr 97%"}, {"frequency_cm-1": 182, "symmetry": "Au (∥ b)", "relative_intensity": 30, "raman_active": false, "kinetic_energy": "Ge 42%, O 35%, Sr 23%"}, {"frequency_cm-1": 191, "symmetry": "Bu (⊥ b)", "relative_intensity": 3, "raman_active": false, "kinetic_energy": "Ge 66%, Sr 18%, O 16%"}, {"frequency_cm-1": 200, "symmetry": "Bu (⊥ b)", "relative_intensity": 19, "raman_active": false, "kinetic_energy": "Sr 50%, Ge 26%, O 24%"}, {"frequency_cm-1": 213, "symmetry": "Bg", "relative_intensity": null, "raman_active": true, "kinetic_energy": "O 56%, Sr 29%"}, {"frequency_cm-1": 277, "symmetry": "Ag", "relative_intensity": null, "raman_active": true, "kinetic_energy": "O 98%"}, {"frequency_cm-1": 288, "symmetry": "Bg", "relative_intensity": null, "raman_active": true, "kinetic_energy": "Ge 56%, O 36%"}, {"frequency_cm-1": 322, "symmetry": "Ag", "relative_intensity": null, "raman_active": true, "kinetic_energy": "Ge 63%, O 35%", "motion": "stretches Ge–O"}, {"frequency_cm-1": 328, "symmetry": "Bu (⊥ b)", "relative_intensity": 40, "raman_active": false, "kinetic_energy": "O 60%, Ge 39%"}, {"frequency_cm-1": 331, "symmetry": "Au (∥ b)", "relative_intensity": 0, "raman_active": false, "kinetic_energy": "O 89%"}, {"frequency_cm-1": 342, "symmetry": "Bg", "relative_intensity": null, "raman_active": true, "kinetic_energy": "O 68%, Ge 31%"}, {"frequency_cm-1": 362, "symmetry": "Au (∥ b)", "relative_intensity": 100, "raman_active": false, "kinetic_energy": "O 59%, Ge 41%", "motion": "stretches Ge–O"}, {"frequency_cm-1": 363, "symmetry": "Bu (⊥ b)", "relative_intensity": 8, "raman_active": false, "kinetic_energy": "O 79%, Ge 17%", "motion": "stretches Ge–O"}, {"frequency_cm-1": 381, "symmetry": "Bu (⊥ b)", "relative_intensity": 17, "raman_active": false, "kinetic_energy": "O 67%, Ge 33%"}, {"frequency_cm-1": 387, "symmetry": "Ag", "relative_intensity": null, "raman_active": true, "kinetic_energy": "O 78%, Ge 20%"}, {"frequency_cm-1": 413, "symmetry": "Bu (⊥ b)", "relative_intensity": 12, "raman_active": false, "kinetic_energy": "Ge 51%, O 46%"}, {"frequency_cm-1": 439, "symmetry": "Ag", "relative_intensity": null, "raman_active": true, "kinetic_energy": "O 96%"}, {"frequency_cm-1": 442, "symmetry": "Bg", "relative_intensity": null, "raman_active": true, "kinetic_energy": "O 97%", "motion": "stretches Ge–O"}, {"frequency_cm-1": 491, "symmetry": "Au (∥ b)", "relative_intensity": 8, "raman_active": false, "kinetic_energy": "O 94%", "motion": "stretches Ge–O"}, {"frequency_cm-1": 541, "symmetry": "Bg", "relative_intensity": null, "raman_active": true, "kinetic_energy": "O 95%", "motion": "stretches Ge–O"}, {"frequency_cm-1": 543, "symmetry": "Bu (⊥ b)", "relative_intensity": 41, "raman_active": false, "kinetic_energy": "O 82%, Ge 17%", "motion": "stretches Ge–O"}, {"frequency_cm-1": 552, "symmetry": "Ag", "relative_intensity": null, "raman_active": true, "kinetic_energy": "O 92%", "motion": "stretches Ge–O"}, {"frequency_cm-1": 584, "symmetry": "Bu (⊥ b)", "relative_intensity": 75, "raman_active": false, "kinetic_energy": "O 68%, Ge 32%", "motion": "stretches Ge–O"}, {"frequency_cm-1": 592, "symmetry": "Au (∥ b)", "relative_intensity": 10, "raman_active": false, "kinetic_energy": "O 96%", "motion": "stretches Ge–O"}, {"frequency_cm-1": 608, "symmetry": "Ag", "relative_intensity": null, "raman_active": true, "kinetic_energy": "O 99%", "motion": "stretches Ge–O"}, {"frequency_cm-1": 611, "symmetry": "Bu (⊥ b)", "relative_intensity": 17, "raman_active": false, "kinetic_energy": "O 94%", "motion": "stretches Ge–O"}, {"frequency_cm-1": 614, "symmetry": "Au (∥ b)", "relative_intensity": 0, "raman_active": false, "kinetic_energy": "O 96%", "motion": "stretches Ge–O"}, {"frequency_cm-1": 616, "symmetry": "Bg", "relative_intensity": null, "raman_active": true, "kinetic_energy": "O 93%", "motion": "stretches Ge–O"}, {"frequency_cm-1": 693, "symmetry": "Ag", "relative_intensity": null, "raman_active": true, "kinetic_energy": "O 99%", "motion": "stretches Ge–O"}, {"frequency_cm-1": 706, "symmetry": "Bu (⊥ b)", "relative_intensity": 3, "raman_active": false, "kinetic_energy": "O 98%", "motion": "stretches Ge–O"}, {"frequency_cm-1": 711, "symmetry": "Ag", "relative_intensity": null, "raman_active": true, "kinetic_energy": "O 99%", "motion": "stretches Ge–O"}]}, "structure": {"cell": {"a": 11.768, "b": 5.973, "c": 4.969, "beta": 109.83}, "sites": [["Sr", "4i", 0.2778, 0, 0.8312], ["Ge", "2a", 0, 0, 0], ["Ge", "4h", 0, 0.2639, 0.5], ["O", "4i", 0.0936, 0, 0.3969], ["O", "4i", 0.3983, 0, 0.5256], ["O", "8j", 0.0904, 0.218, 0.8828]], "relaxed_in": "r²SCAN", "starting_structure": "a calculated one from the Alexandria database"}, "ground_state": {"method": "r²SCAN", "program": "dft", "energy_above_hull_meV_per_atom": 51, "magnetic_order": "none"}, "notes_on_the_results": {"notes": ["The Born charges, as means over directions and each element's atoms, are 2.54 for Sr, 3.68 for Ge and −2.02 for O. A line's dipole needn't follow from the mean Born charges, since their principal values run from 2.17 to 3.22 for Sr, from 2.57 to 4.96 for Ge and from −2.47 to −1.34 for O."]}, "run_times": {"this_property": ["r²SCAN DFPT Γ-point phonons, permittivity and Born charges with their ground state (13 atoms, 60 k-points, further k-points of its own for the field's response): 25 s on 16 vCPUs (AMD EPYC)."]}}